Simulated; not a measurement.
{"formula": "YScNi", "space_group": "C2/m", "property": "magnetic ground state among collinear orders", "method": {"name": "r²SCAN", "program": "dft", "known_error": "On metals with no moment on V to Ni or in an f shell in our tests, it told rightly whether a magnet has a net moment or is an antiferromagnet in 4 of 7, gave moments to 7 of 18 that have no magnetic order, and made weak magnets' moments several times too large. Its competing phases and elements may have used any of our builds. Put on one zero, their energies agreed within 0.13 meV per atom in nine of ten, but about one magnetic run in fifty ended in another state."}, "notes": ["The moments are spins alone, and a site's is that within a sphere whose radius is about 0.4 of its atom's shortest bond.", "The polarisation is averaged over about 0.1 eV."], "caution": "Some of these results are doubtful; see the notes after them.", "structure": {"cell": {"a": 12.989, "b": 3.471, "c": 6.338, "beta": 111.11}, "sites": [["Y", "4i", 0.2125, 0, 0.2311], ["Sc", "4i", 0.4798, 0, 0.2475], ["Ni", "4i", 0.108, 0, 0.5635]], "relaxed_in": "r²SCAN", "starting_structure": "a calculated one from the Alexandria database"}, "values": {"magnetic_order": "ferromagnetic", "kind_of_order_is_decided_in_this_method": true, "net_moment_μB_per_formula_unit": 0.32, "magnetisation_T": 0.056, "site_moments_μB": {"Y": 0.06, "Sc": 0.05}, "spin_polarisation_at_fermi_level_percent": 7, "list_of_orders": [{"order": "parallel spins", "energy_meV_per_magnetic_atom": 0}, {"order": "no moments", "energy_meV_per_magnetic_atom": 14.3}]}, "ground_state": {"method": "r²SCAN", "program": "dft", "energy_above_hull_meV_per_atom": 51}, "notes_on_the_results": {"notes": ["By their coarse meshes of k-points, the list's energies can be several meV off.", "Another structure of this formula, one from Alexandria in space group P2_1/m, lies 24 meV per atom below the crystal.", "DFT often gives a metal weak moments that the real one lacks, so this one's may not be real.", "This is the lowest state found from eight collinear starts. The list's distances and energies, per Y or Sc atom, are from rougher runs with fewer k-points, on the structure relaxed from parallel spins. With the two compared states relaxed and with the full k-points, the best other state lies 12.2 meV per Y or Sc atom higher."]}}